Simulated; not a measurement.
{"formula": "Rb2NbOCl5", "space_group": "I4mm", "property": "refractive index and optical absorption", "method": {"name": "r²SCAN+rVV10 by independent particles, moved to HSE06's gap, without excitons, local fields, phonons or spin–orbit coupling", "program": "dft", "known_error": "In our tests on 54 crystals with direct gaps over 1.2 eV, it missed the refractive index measured below the gap by 3% on average, while Abbe numbers were about a quarter too high, and absorption near the edge was often only half the measured."}, "notes": ["The onsets share the error of HSE06's gap. In our tests on 25 oxides of early transition metals to which it gave 2 to 4 eV, HSE06 missed the measured gap, mostly an edge of absorption, by 0.4 eV on average, and was usually too wide.", "The remaining notes are on the crystal's structure and ground state.", "The gap of a halide in r²SCAN+rVV10 is typically 25 to 35% too narrow, by our tests."], "values": {"refractive_index_at_long_wavelengths": 1.82, "electronic_permittivity": 3.3, "refractive_index_at_589_nm": 1.87, "refractive_index_at_589_nm_by_polarisation": {"across c": 1.89, "along c": 1.83}, "birefringence_at_long_wavelengths": 0.037, "birefringence_at_589_nm": 0.061, "abbe_number": 21, "onset_of_direct_absorption_at_1_per_μm_eV": 3.66, "onset_above_band_gap_eV": 0.46, "onset_of_direct_absorption_at_10_per_μm_eV": 4.12, "direct_absorption_at_589_nm_per_μm": 0, "efficiency_of_an_ideal_solar_cell_0.5_μm_thick_by_direct_absorption_percent": 0.8}, "structure": {"cell": {"a": 6.874, "c": 10.078}, "sites": [["Rb", "4b", 0, 0.5, 0], ["Nb", "2a", 0, 0, 0.229], ["O", "2a", 0, 0, 0.058], ["Cl", "2a", 0, 0, 0.4899], ["Cl", "8c", 0.2473, 0.2473, 0.2525]], "relaxed_in": "r²SCAN+rVV10", "starting_structure": "a calculated one from the Alexandria database"}, "ground_state": {"method": "r²SCAN+rVV10", "program": "dft", "energy_above_hull_meV_per_atom": 0, "magnetic_order": "none"}, "notes_on_the_results": {"notes": ["Every transition is moved up by 0.93 eV, which makes the least direct gap 3.23 eV, as in HSE06. The band gap in HSE06 is 3.20 eV, and without phonons nothing is absorbed between the two.", "The transition across r²SCAN+rVV10's least direct gap, at Γ, is weak: its Kane energy 2|p|²/m is 0.02 eV, as a mean over polarisations (0.02 across c and 0.00 along c). That is summed over the 2 transitions within about 0.03 eV of the lowest. The first transition at that point whose mean Kane energy is 1 eV or more lies 0.90 eV higher.", "Direct absorption that is under 1 per μm, but can still matter in a thick piece, begins at the least direct gap of 3.23 eV.", "Some polarisation reaches 1 per μm at 3.63 eV, and at 4.76 eV all of them do, a spread of 1.13 eV. By axis, it is first reached at 3.63 eV across c and 4.76 eV along c. In between, the strongest absorption falls back to 1.9 per μm, at 3.86 eV.", "Up to 10 eV, the mean ε₂, smoothed by 0.1 eV, has 5 peaks, of which the lowest in energy and the most prominent are 3.0 at 4.3 eV, 1.9 at 5.1 eV, 3.8 at 6.2 eV and 4.8 at 8.2 eV."]}, "run_times": {"this_property": ["HSE06 single point with band energies (9 atoms, 75 k-points, bands at 4 k-points): 21 s on 16 vCPUs (AMD EPYC).", "r²SCAN+rVV10 single point with independent-particle optics (9 atoms, 75 k-points, 85 bands, k·p interpolation between the k-points): 19 s on 4 vCPUs (AMD EPYC).", "r²SCAN+rVV10 single point with independent-particle optics (9 atoms, 75 k-points, 1 k-point for the optics, 22 empty bands): 15 s on 4 vCPUs (AMD EPYC).", "Together these used 7.9 vCPU-minutes."]}}